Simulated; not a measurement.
{"material": "amorphous Ti₀.₇Al₀.₃O₁.₈₅ on 4H-SiC", "family": "amorphous insulators on GaN and silicon carbide", "design": {"channel": "4H-SiC", "host": "Ti", "guest": "Al", "share": 0.3, "nitrogen": 0}, "what": "one periodic stack of amorphous Ti₀.₇Al₀.₃O₁.₈₅ and 4H-SiC(0001), with two interfaces", "formula": "Al10Ti24C120H24O75Si120", "method": "Quenched from the melt with the learned potential PET-MAD, and partly relaxed in r²SCAN with the channel's inner planes held. The barriers use this stack's line-up, HSE06 edges for the channel, and dielectric-dependent PBE0 edges for the vibrating glass. The channel is two mirrored halves, whose backs are capped with hydrogen and face each other across a gap.", "check_against_measurements": {"summary": "Barriers for holes were compared with 18 photoemission values from three groups, mostly of simple oxides on GaN. A change of insulator within one group's values was 0.63 eV off, against 1.03 eV for predicting no change, but among the metal oxides alone it was hardly better than predicting no change. Barriers for electrons failed the same check (1.6 eV off, no better than no change), and oxynitrides, the interface's own dipole and the other properties are unchecked.", "properties": {"barrier for holes": {"bar": "missed, with an error in a change of 0.63 eV, where 0.5 was allowed and predicting no change gives 1.03", "least_change_taken_as_resolved": "0.65 eV"}}, "failed": {"barrier for electrons": "an error in a change of 1.63 eV, against a bar of 0.50 and 1.60 for predicting no change"}}, "known_limit": "Against 12 measured cases on GaN and SiC, ten of this method's conduction edges were within about 0.8 eV, as often high as low. MgO's was about 3 eV too low, and that of an oxide of Al and Ti 1.5 eV too high. So a change in the barrier for electrons between insulators was no better than predicting none.", "caveats": ["By our own rule, a cell is partly crystallised if its cations' strongest Bragg peak is over half a perfect crystal's. Glassy ones have 0.15 to 0.4 of it, and some lie between.", "The hybrid's gaps of these glasses can miss those of real films by about 2 eV either way. Silica's is 9.9 eV against a measured 8.9 (Afanas'ev and Stesmans, 2000), and MgO's barriers on GaN are 2.3 eV for holes and 0.1 for electrons, against a measured 1.2 and 2.8 (Supardan and colleagues, 2019)."], "why_null": "On GaN, this method put the conduction edge about 3 eV too low for MgO, and 1.5 eV too high for an oxide of Al and Ti, so it gives no barrier for electrons for insulators like those.", "quench_ps": 13.8, "partly_crystallised": false, "strongest_bragg_peak_of_the_cations": 0.201, "barriers_ev": {"electrons": null, "holes": 2.393}, "r2scan_gap_at_one_k_point_ev": 1.472, "largest_force_left_ev_angstrom": 0.289, "structure_from_learned_potential": {"lattice_angstrom": [[9.228, 5.328, 0.0], [-9.228, 5.328, 0.0], [0.0, 0.0, 42.946]], "sites_fractional": [["Si", 0.9971, 0.501, 0.6382], ["Si", 0.1657, 0.8351, 0.6373], ["Si", 0.9961, 0.0006, 0.6379], ["Si", 0.168, 0.3378, 0.6349], ["Si", 0.3336, 0.6658, 0.6397], ["Si", 0.3283, 0.1672, 0.6389], ["Si", 0.5048, 0.501, 0.6419], ["Si", 0.6672, 0.8367, 0.6383], ["Si", 0.4964, 0.0008, 0.6395], ["Si", 0.6655, 0.3362, 0.6383], ["Si", 0.8356, 0.6712, 0.6371], ["Si", 0.8307, 0.1722, 0.6393], ["C", 0.1662, 0.6671, 0.6244], ["C", 0.3322, 0.0025, 0.6239], ["C", 0.1645, 0.167, 0.6231], ["C", 0.3398, 0.5041, 0.6238], ["C", 0.4991, 0.8353, 0.6247], ["C", 0.4973, 0.3336, 0.6249], ["C", 0.666, 0.6683, 0.6244], ["C", 0.831, 0.0046, 0.6237], ["C", 0.6628, 0.1676, 0.6241], ["C", 0.8319, 0.502, 0.623], ["C", 0.0012, 0.836, 0.6224], ["C", 0.9981, 0.3357, 0.6233], ["Si", 0.1665, 0.6664, 0.5799], ["Si", 0.3334, 0.0007, 0.5797], ["Si", 0.1664, 0.1662, 0.5793], ["Si", 0.3358, 0.5015, 0.5799], ["Si", 0.4999, 0.8338, 0.5802], ["Si", 0.4992, 0.3336, 0.5802], ["Si", 0.6658, 0.6664, 0.58], ["Si", 0.8327, 0.001, 0.5798], ["Si", 0.6657, 0.1665, 0.58], ["Si", 0.8331, 0.5003, 0.5794], ["Si", 0.0003, 0.8337, 0.5791], ["Si", 0.999, 0.3335, 0.5794], ["C", 0.1667, 0.5, 0.5649], ["C", 0.3333, 0.8333, 0.5649], ["C", 0.1667, 1.0, 0.5649], ["C", 0.3333, 0.3333, 0.5649], ["C", 0.5, 0.6667, 0.5649], ["C", 0.5, 0.1667, 0.5649], ["C", 0.6667, 0.5, 0.5649], ["C", 0.8333, 0.8333, 0.5649], ["C", 0.6667, 1.0, 0.5649], ["C", 0.8333, 0.3333, 0.5649], ["C", 0.0, 0.6667, 0.5649], ["C", 0.0, 0.1667, 0.5649], ["Si", 0.1667, 0.5, 0.5209], ["Si", 0.3333, 0.8333, 0.5209], ["Si", 0.1667, 1.0, 0.5209], ["Si", 0.3333, 0.3333, 0.5209], ["Si", 0.5, 0.6667, 0.5209], ["Si", 0.5, 0.1667, 0.5209], ["Si", 0.6667, 0.5, 0.5209], ["Si", 0.8333, 0.8333, 0.5209], ["Si", 0.6667, 1.0, 0.5209], ["Si", 0.8333, 0.3333, 0.5209], ["Si", 0.0, 0.6667, 0.5209], ["Si", 0.0, 0.1667, 0.5209], ["C", 0.1667, 0.6667, 0.5062], ["C", 0.3333, 0.0, 0.5062], ["C", 0.1667, 0.1667, 0.5062], ["C", 0.3333, 0.5, 0.5062], ["C", 0.5, 0.8333, 0.5062], ["C", 0.5, 0.3333, 0.5062], ["C", 0.6667, 0.6667, 0.5062], ["C", 0.8333, 0.0, 0.5062], ["C", 0.6667, 0.1667, 0.5062], ["C", 0.8333, 0.5, 0.5062], ["C", 0.0, 0.8333, 0.5062], ["C", 0.0, 0.3333, 0.5062], ["Si", 0.1667, 0.6667, 0.4622], ["Si", 0.3333, 0.0, 0.4622], ["Si", 0.1667, 0.1667, 0.4622], ["Si", 0.3333, 0.5, 0.4622], ["Si", 0.5, 0.8333, 0.4622], ["Si", 0.5, 0.3333, 0.4622], ["Si", 0.6667, 0.6667, 0.4622], ["Si", 0.8333, 0.0, 0.4622], ["Si", 0.6667, 0.1667, 0.4622], ["Si", 0.8333, 0.5, 0.4622], ["Si", 0.0, 0.8333, 0.4622], ["Si", 0.0, 0.3333, 0.4622], ["C", 1.0, 0.5, 0.4477], ["C", 0.1667, 0.8333, 0.4477], ["C", 0.0, 0.0, 0.4477], ["C", 0.1667, 0.3333, 0.4477], ["C", 0.3333, 0.6667, 0.4477], ["C", 0.3333, 0.1667, 0.4477], ["C", 0.5, 0.5, 0.4477], ["C", 0.6667, 0.8333, 0.4477], ["C", 0.5, 1.0, 0.4477], ["C", 0.6667, 0.3333, 0.4477], ["C", 0.8333, 0.6667, 0.4477], ["C", 0.8333, 0.1667, 0.4477], ["Si", 1.0, 0.5, 0.4036], ["Si", 0.1667, 0.8333, 0.4036], ["Si", 0.0, 0.0, 0.4036], ["Si", 0.1667, 0.3333, 0.4036], ["Si", 0.3333, 0.6667, 0.4036], ["Si", 0.3333, 0.1667, 0.4036], ["Si", 0.5, 0.5, 0.4036], ["Si", 0.6667, 0.8333, 0.4036], ["Si", 0.5, 1.0, 0.4036], ["Si", 0.6667, 0.3333, 0.4036], ["Si", 0.8333, 0.6667, 0.4036], ["Si", 0.8333, 0.1667, 0.4036], ["C", 0.1667, 0.6667, 0.3889], ["C", 0.3333, 0.0, 0.3889], ["C", 0.1667, 0.1667, 0.3889], ["C", 0.3333, 0.5, 0.3889], ["C", 0.5, 0.8333, 0.3889], ["C", 0.5, 0.3333, 0.3889], ["C", 0.6667, 0.6667, 0.3889], ["C", 0.8333, 0.0, 0.3889], ["C", 0.6667, 0.1667, 0.3889], ["C", 0.8333, 0.5, 0.3889], ["C", 0.0, 0.8333, 0.3889], ["C", 0.0, 0.3333, 0.3889], ["H", 0.1667, 0.6667, 0.364], ["H", 0.3333, 0.0, 0.364], ["H", 0.1667, 0.1667, 0.364], ["H", 0.3333, 0.5, 0.364], ["H", 0.5, 0.8333, 0.364], ["H", 0.5, 0.3333, 0.364], ["H", 0.6667, 0.6667, 0.364], ["H", 0.8333, 0.0, 0.364], ["H", 0.6667, 0.1667, 0.364], ["H", 0.8333, 0.5, 0.364], ["H", 0.0, 0.8333, 0.364], ["H", 0.0, 0.3333, 0.364], ["Si", 0.0029, 0.5062, 0.9985], ["Si", 0.164, 0.8372, 0.9993], ["Si", 0.9999, 0.0057, 1.0], ["Si", 0.1679, 0.3401, 0.0004], ["Si", 0.3341, 0.67, 0.9993], ["Si", 0.3332, 0.1692, 0.0003], ["Si", 0.5027, 0.502, 0.9994], ["Si", 0.6634, 0.8313, 0.9983], ["Si", 0.5001, 0.0047, 0.9994], ["Si", 0.6651, 0.3366, 0.9989], ["Si", 0.8328, 0.6688, 0.0004], ["Si", 0.8349, 0.1696, 0.9998], ["C", 0.1672, 0.6712, 0.014], ["C", 0.3318, 0.0012, 0.0144], ["C", 0.1673, 0.1715, 0.0146], ["C", 0.3358, 0.5038, 0.0142], ["C", 0.4998, 0.837, 0.0137], ["C", 0.4997, 0.3344, 0.0148], ["C", 0.6672, 0.6685, 0.0149], ["C", 0.831, 0.0005, 0.0139], ["C", 0.668, 0.1709, 0.0136], ["C", 0.834, 0.5013, 0.0138], ["C", 0.9986, 0.8373, 0.0143], ["C", 0.0003, 0.3385, 0.0144], ["Si", 0.1668, 0.6675, 0.0582], ["Si", 0.333, 0.9998, 0.0584], ["Si", 0.1669, 0.1677, 0.0586], ["Si", 0.334, 0.5007, 0.0583], ["Si", 0.4999, 0.8339, 0.058], ["Si", 0.5001, 0.3335, 0.0585], ["Si", 0.6668, 0.6671, 0.0584], ["Si", 0.8326, 0.9996, 0.0582], ["Si", 0.667, 0.1676, 0.0581], ["Si", 0.8334, 0.4997, 0.0582], ["Si", 0.9996, 0.8341, 0.0585], ["Si", 1.0, 0.3346, 0.0584], ["C", 0.1667, 0.5, 0.0732], ["C", 0.3333, 0.8333, 0.0732], ["C", 0.1667, 1.0, 0.0732], ["C", 0.3333, 0.3333, 0.0732], ["C", 0.5, 0.6667, 0.0732], ["C", 0.5, 0.1667, 0.0732], ["C", 0.6667, 0.5, 0.0732], ["C", 0.8333, 0.8333, 0.0732], ["C", 0.6667, 1.0, 0.0732], ["C", 0.8333, 0.3333, 0.0732], ["C", 0.0, 0.6667, 0.0732], ["C", 0.0, 0.1667, 0.0732], ["Si", 0.1667, 0.5, 0.1173], ["Si", 0.3333, 0.8333, 0.1173], ["Si", 0.1667, 1.0, 0.1173], ["Si", 0.3333, 0.3333, 0.1173], ["Si", 0.5, 0.6667, 0.1173], ["Si", 0.5, 0.1667, 0.1173], ["Si", 0.6667, 0.5, 0.1173], ["Si", 0.8333, 0.8333, 0.1173], ["Si", 0.6667, 1.0, 0.1173], ["Si", 0.8333, 0.3333, 0.1173], ["Si", 0.0, 0.6667, 0.1173], ["Si", 0.0, 0.1667, 0.1173], ["C", 0.1667, 0.6667, 0.1319], ["C", 0.3333, 0.0, 0.1319], ["C", 0.1667, 0.1667, 0.1319], ["C", 0.3333, 0.5, 0.1319], ["C", 0.5, 0.8333, 0.1319], ["C", 0.5, 0.3333, 0.1319], ["C", 0.6667, 0.6667, 0.1319], ["C", 0.8333, 0.0, 0.1319], ["C", 0.6667, 0.1667, 0.1319], ["C", 0.8333, 0.5, 0.1319], ["C", 0.0, 0.8333, 0.1319], ["C", 0.0, 0.3333, 0.1319], ["Si", 0.1667, 0.6667, 0.1759], ["Si", 0.3333, 0.0, 0.1759], ["Si", 0.1667, 0.1667, 0.1759], ["Si", 0.3333, 0.5, 0.1759], ["Si", 0.5, 0.8333, 0.1759], ["Si", 0.5, 0.3333, 0.1759], ["Si", 0.6667, 0.6667, 0.1759], ["Si", 0.8333, 0.0, 0.1759], ["Si", 0.6667, 0.1667, 0.1759], ["Si", 0.8333, 0.5, 0.1759], ["Si", 0.0, 0.8333, 0.1759], ["Si", 0.0, 0.3333, 0.1759], ["C", 1.0, 0.5, 0.1904], ["C", 0.1667, 0.8333, 0.1904], ["C", 0.0, 0.0, 0.1904], ["C", 0.1667, 0.3333, 0.1904], ["C", 0.3333, 0.6667, 0.1904], ["C", 0.3333, 0.1667, 0.1904], ["C", 0.5, 0.5, 0.1904], ["C", 0.6667, 0.8333, 0.1904], ["C", 0.5, 1.0, 0.1904], ["C", 0.6667, 0.3333, 0.1904], ["C", 0.8333, 0.6667, 0.1904], ["C", 0.8333, 0.1667, 0.1904], ["Si", 1.0, 0.5, 0.2345], ["Si", 0.1667, 0.8333, 0.2345], ["Si", 0.0, 0.0, 0.2345], ["Si", 0.1667, 0.3333, 0.2345], ["Si", 0.3333, 0.6667, 0.2345], ["Si", 0.3333, 0.1667, 0.2345], ["Si", 0.5, 0.5, 0.2345], ["Si", 0.6667, 0.8333, 0.2345], ["Si", 0.5, 1.0, 0.2345], ["Si", 0.6667, 0.3333, 0.2345], ["Si", 0.8333, 0.6667, 0.2345], ["Si", 0.8333, 0.1667, 0.2345], ["C", 0.1667, 0.6667, 0.2492], ["C", 0.3333, 0.0, 0.2492], ["C", 0.1667, 0.1667, 0.2492], ["C", 0.3333, 0.5, 0.2492], ["C", 0.5, 0.8333, 0.2492], ["C", 0.5, 0.3333, 0.2492], ["C", 0.6667, 0.6667, 0.2492], ["C", 0.8333, 0.0, 0.2492], ["C", 0.6667, 0.1667, 0.2492], ["C", 0.8333, 0.5, 0.2492], ["C", 0.0, 0.8333, 0.2492], ["C", 0.0, 0.3333, 0.2492], ["H", 0.1667, 0.6667, 0.2741], ["H", 0.3333, 0.0, 0.2741], ["H", 0.1667, 0.1667, 0.2741], ["H", 0.3333, 0.5, 0.2741], ["H", 0.5, 0.8333, 0.2741], ["H", 0.5, 0.3333, 0.2741], ["H", 0.6667, 0.6667, 0.2741], ["H", 0.8333, 0.0, 0.2741], ["H", 0.6667, 0.1667, 0.2741], ["H", 0.8333, 0.5, 0.2741], ["H", 0.0, 0.8333, 0.2741], ["H", 0.0, 0.3333, 0.2741], ["O", 0.6326, 0.62, 0.911], ["O", 0.29, 0.4616, 0.7292], ["Ti", 0.6207, 0.9176, 0.7137], ["O", 0.0454, 0.8473, 0.9075], ["Ti", 0.9407, 0.1524, 0.7552], ["O", 0.7877, 0.0843, 0.7861], ["O", 0.5041, 0.0291, 0.9616], ["O", 0.9932, 0.8311, 0.7231], ["O", 0.857, 0.2612, 0.7376], ["O", 0.0914, 0.3564, 0.9077], ["O", 0.3725, 0.5657, 0.9119], ["Ti", 0.6908, 0.2223, 0.7652], ["O", 0.3014, 0.2257, 0.7404], ["O", 0.6403, 0.1235, 0.8482], ["Ti", 0.9969, 0.6729, 0.9324], ["O", 0.0019, 0.2809, 0.8446], ["O", 0.6335, 0.1685, 0.9037], ["Ti", 0.5034, 0.1588, 0.934], ["O", 0.5237, 0.492, 0.6804], ["Ti", 0.7079, 0.9236, 0.8116], ["O", 0.0162, 0.0301, 0.9617], ["O", 0.1805, 0.3462, 0.672], ["Al", 0.6066, 0.262, 0.871], ["O", 0.6465, 0.311, 0.734], ["O", 0.842, 0.7462, 0.8563], ["O", 0.3129, 0.153, 0.6781], ["Ti", 0.8171, 0.3429, 0.7029], ["O", 0.4389, 0.1826, 0.8467], ["O", 0.3729, 0.5444, 0.7933], ["Ti", 0.267, 0.1695, 0.8361], ["O", 0.0226, 0.0143, 0.7683], ["Al", 0.4208, 0.9284, 0.7576], ["Ti", 0.4687, 0.0219, 0.8292], ["Al", 0.0175, 0.8642, 0.867], ["O", 0.8331, 0.5583, 0.9112], ["O", 0.3301, 0.6594, 0.9614], ["O", 0.1424, 0.8402, 0.9611], ["Ti", 0.6985, 0.0279, 0.8845], ["O", 0.2891, 0.7991, 0.7861], ["Ti", 0.9832, 0.3622, 0.8104], ["O", 0.7435, 0.7963, 0.7905], ["Ti", 1.0, 0.1825, 0.9371], ["O", 0.1039, 0.5687, 0.8081], ["O", 0.5074, 0.0846, 0.7851], ["Ti", 0.3318, 0.6674, 0.8123], ["O", 0.0967, 0.7631, 0.8496], ["O", 0.5312, 0.3478, 0.9037], ["O", 0.6513, 0.3424, 0.96], ["Al", 0.3238, 0.0021, 0.6954], ["O", 0.9825, 0.4995, 0.6766], ["O", 0.3326, 0.1598, 0.962], ["O", 0.7571, 0.9577, 0.8511], ["Ti", 0.1784, 0.022, 0.9324], ["Ti", 0.3646, 0.4093, 0.7656], ["Al", 0.2288, 0.7362, 0.872], ["O", 0.7946, 0.947, 0.7299], ["O", 0.5124, 0.8555, 0.813], ["Ti", 0.1949, 0.521, 0.9313], ["O", 0.7298, 0.6913, 0.7271], ["O", 0.3364, 0.0477, 0.9117], ["O", 0.2239, 0.9836, 0.8063], ["Ti", 0.6508, 0.4982, 0.7153], ["O", 0.2886, 0.2422, 0.7961], ["O", 0.1744, 0.8432, 0.6762], ["Ti", 0.0212, 0.6844, 0.7063], ["O", 0.679, 0.8423, 0.677], ["Ti", 0.8683, 0.8083, 0.7609], ["O", 0.9807, 0.9872, 0.6748], ["Ti", 0.7258, 0.5788, 0.8733], ["O", 0.0853, 0.0455, 0.8543], ["O", 0.8895, 0.1089, 0.8997], ["O", 0.5387, 0.4682, 0.7516], ["O", 0.0491, 0.185, 0.7198], ["Al", 0.8494, 0.8412, 0.6978], ["O", 0.2909, 0.6325, 0.8522], ["O", 0.1569, 0.3484, 0.962], ["O", 0.8102, 0.3413, 0.7953], ["Al", 0.0692, 0.2158, 0.8762], ["O", 0.6502, 0.8153, 0.9611], ["Al", 0.6678, 0.5088, 0.9391], ["O", 0.8197, 0.1945, 0.677], ["O", 0.7339, 0.4296, 0.8561], ["O", 0.5377, 0.5287, 0.8566], ["O", 0.8326, 0.6531, 0.962], ["O", 0.1519, 0.6559, 0.9084], ["Ti", 0.2238, 0.28, 0.7062], ["O", 0.9629, 0.7311, 0.7828], ["O", 0.0213, 0.5287, 0.9597], ["O", 0.6745, 0.3484, 0.6765], ["Ti", 0.1105, 0.752, 0.8055], ["O", 0.3678, 0.9058, 0.8598], ["O", 0.0653, 0.3039, 0.7794], ["Ti", 0.2167, 0.0688, 0.7682], ["O", 0.4773, 0.9945, 0.6782], ["O", 0.598, 0.0436, 0.7363], ["Al", 0.2963, 0.6272, 0.7164], ["O", 0.8465, 0.6873, 0.6749], ["O", 0.1374, 0.1462, 0.9118], ["Al", 0.549, 0.7173, 0.9285], ["O", 0.855, 0.173, 0.9618], ["O", 0.5829, 0.8678, 0.9039], ["O", 0.5206, 0.5048, 0.962], ["O", 0.4462, 0.7841, 0.7345], ["O", 0.1522, 0.6567, 0.7257], ["O", 0.306, 0.9824, 0.7368], ["Ti", 0.4302, 0.4469, 0.8885], ["O", 0.8502, 0.5313, 0.7208], ["O", 0.2668, 0.3087, 0.8633], ["O", 0.337, 0.6619, 0.6771]]}, "structure_after_r2scan": {"lattice_angstrom": [[9.228, 5.328, 0.0], [-9.228, 5.328, 0.0], [0.0, 0.0, 42.946]], "sites_fractional": [["Si", 0.9971, 0.4978, 0.6376], ["Si", 0.1644, 0.8294, 0.6379], ["Si", 0.9952, 0.9951, 0.6377], ["Si", 0.1671, 0.3329, 0.6362], ["Si", 0.3319, 0.6614, 0.6396], ["Si", 0.3278, 0.1611, 0.6381], ["Si", 0.5, 0.4963, 0.6397], ["Si", 0.665, 0.8363, 0.6389], ["Si", 0.4958, 0.9987, 0.6392], ["Si", 0.6648, 0.3335, 0.6383], ["Si", 0.8334, 0.666, 0.637], ["Si", 0.8302, 0.1693, 0.6386], ["C", 0.1658, 0.6639, 0.6242], ["C", 0.3297, 0.9971, 0.6235], ["C", 0.1634, 0.1629, 0.6235], ["C", 0.3358, 0.4993, 0.6235], ["C", 0.4971, 0.832, 0.6248], ["C", 0.4962, 0.3293, 0.6244], ["C", 0.665, 0.667, 0.6249], ["C", 0.831, 0.0016, 0.6241], ["C", 0.6625, 0.1656, 0.624], ["C", 0.8311, 0.4985, 0.623], ["C", 0.9997, 0.8309, 0.6228], ["C", 0.999, 0.3328, 0.6235], ["Si", 0.1666, 0.6661, 0.5798], ["Si", 0.3326, 0.9995, 0.5796], ["Si", 0.1661, 0.1656, 0.5795], ["Si", 0.3346, 0.5004, 0.5796], ["Si", 0.4995, 0.8331, 0.5802], ["Si", 0.499, 0.3324, 0.5799], ["Si", 0.6658, 0.6667, 0.58], ["Si", 0.8326, 0.0005, 0.5798], ["Si", 0.6656, 0.1662, 0.5799], ["Si", 0.8329, 0.4997, 0.5793], ["Si", 0.0002, 0.8328, 0.5793], ["Si", 0.9996, 0.3331, 0.5795], ["C", 0.1667, 0.5, 0.5649], ["C", 0.3333, 0.8333, 0.5649], ["C", 0.1667, 1.0, 0.5649], ["C", 0.3333, 0.3333, 0.5649], ["C", 0.5, 0.6667, 0.5649], ["C", 0.5, 0.1667, 0.5649], ["C", 0.6667, 0.5, 0.5649], ["C", 0.8333, 0.8333, 0.5649], ["C", 0.6667, 1.0, 0.5649], ["C", 0.8333, 0.3333, 0.5649], ["C", 0.0, 0.6667, 0.5649], ["C", 0.0, 0.1667, 0.5649], ["Si", 0.1667, 0.5, 0.5209], ["Si", 0.3333, 0.8333, 0.5209], ["Si", 0.1667, 1.0, 0.5209], ["Si", 0.3333, 0.3333, 0.5209], ["Si", 0.5, 0.6667, 0.5209], ["Si", 0.5, 0.1667, 0.5209], ["Si", 0.6667, 0.5, 0.5209], ["Si", 0.8333, 0.8333, 0.5209], ["Si", 0.6667, 1.0, 0.5209], ["Si", 0.8333, 0.3333, 0.5209], ["Si", 0.0, 0.6667, 0.5209], ["Si", 0.0, 0.1667, 0.5209], ["C", 0.1667, 0.6667, 0.5062], ["C", 0.3333, 0.0, 0.5062], ["C", 0.1667, 0.1667, 0.5062], ["C", 0.3333, 0.5, 0.5062], ["C", 0.5, 0.8333, 0.5062], ["C", 0.5, 0.3333, 0.5062], ["C", 0.6667, 0.6667, 0.5062], ["C", 0.8333, 0.0, 0.5062], ["C", 0.6667, 0.1667, 0.5062], ["C", 0.8333, 0.5, 0.5062], ["C", 0.0, 0.8333, 0.5062], ["C", 0.0, 0.3333, 0.5062], ["Si", 0.1667, 0.6667, 0.4622], ["Si", 0.3333, 0.0, 0.4622], ["Si", 0.1667, 0.1667, 0.4622], ["Si", 0.3333, 0.5, 0.4622], ["Si", 0.5, 0.8333, 0.4622], ["Si", 0.5, 0.3333, 0.4622], ["Si", 0.6667, 0.6667, 0.4622], ["Si", 0.8333, 0.0, 0.4622], ["Si", 0.6667, 0.1667, 0.4622], ["Si", 0.8333, 0.5, 0.4622], ["Si", 0.0, 0.8333, 0.4622], ["Si", 0.0, 0.3333, 0.4622], ["C", 1.0, 0.5, 0.4477], ["C", 0.1667, 0.8333, 0.4477], ["C", 0.0, 0.0, 0.4477], ["C", 0.1667, 0.3333, 0.4477], ["C", 0.3333, 0.6667, 0.4477], ["C", 0.3333, 0.1667, 0.4477], ["C", 0.5, 0.5, 0.4477], ["C", 0.6667, 0.8333, 0.4477], ["C", 0.5, 1.0, 0.4477], ["C", 0.6667, 0.3333, 0.4477], ["C", 0.8333, 0.6667, 0.4477], ["C", 0.8333, 0.1667, 0.4477], ["Si", 1.0, 0.5, 0.4036], ["Si", 0.1667, 0.8333, 0.4036], ["Si", 0.0, 0.0, 0.4036], ["Si", 0.1667, 0.3333, 0.4036], ["Si", 0.3333, 0.6667, 0.4036], ["Si", 0.3333, 0.1667, 0.4036], ["Si", 0.5, 0.5, 0.4036], ["Si", 0.6667, 0.8333, 0.4036], ["Si", 0.5, 1.0, 0.4036], ["Si", 0.6667, 0.3333, 0.4036], ["Si", 0.8333, 0.6667, 0.4036], ["Si", 0.8333, 0.1667, 0.4036], ["C", 0.1667, 0.6667, 0.3889], ["C", 0.3333, 0.0, 0.3889], ["C", 0.1667, 0.1667, 0.3889], ["C", 0.3333, 0.5, 0.3889], ["C", 0.5, 0.8333, 0.3889], ["C", 0.5, 0.3333, 0.3889], ["C", 0.6667, 0.6667, 0.3889], ["C", 0.8333, 0.0, 0.3889], ["C", 0.6667, 0.1667, 0.3889], ["C", 0.8333, 0.5, 0.3889], ["C", 0.0, 0.8333, 0.3889], ["C", 0.0, 0.3333, 0.3889], ["H", 0.1667, 0.6667, 0.364], ["H", 0.3333, 0.0, 0.364], ["H", 0.1667, 0.1667, 0.364], ["H", 0.3333, 0.5, 0.364], ["H", 0.5, 0.8333, 0.364], ["H", 0.5, 0.3333, 0.364], ["H", 0.6667, 0.6667, 0.364], ["H", 0.8333, 0.0, 0.364], ["H", 0.6667, 0.1667, 0.364], ["H", 0.8333, 0.5, 0.364], ["H", 0.0, 0.8333, 0.364], ["H", 0.0, 0.3333, 0.364], ["Si", 0.0048, 0.5035, 0.9992], ["Si", 0.1658, 0.8349, 0.9997], ["Si", 0.0014, 0.0032, 0.0004], ["Si", 0.1695, 0.3371, 0.0012], ["Si", 0.3358, 0.6681, 0.0002], ["Si", 0.3339, 0.1663, 0.9999], ["Si", 0.5058, 0.5022, 0.9996], ["Si", 0.666, 0.8303, 0.9987], ["Si", 0.502, 0.0035, 0.9992], ["Si", 0.6667, 0.3335, 0.9994], ["Si", 0.835, 0.6663, 0.0003], ["Si", 0.837, 0.1675, 0.0002], ["C", 0.1688, 0.6696, 0.0143], ["C", 0.3336, 0.9997, 0.0143], ["C", 0.1687, 0.1692, 0.0146], ["C", 0.3376, 0.5019, 0.0145], ["C", 0.5017, 0.836, 0.0136], ["C", 0.5005, 0.3328, 0.0143], ["C", 0.67, 0.6676, 0.015], ["C", 0.8329, 0.999, 0.0141], ["C", 0.6698, 0.1687, 0.0137], ["C", 0.8355, 0.4992, 0.0139], ["C", 0.0001, 0.8352, 0.0143], ["C", 0.0019, 0.3363, 0.0147], ["Si", 0.167, 0.6673, 0.0584], ["Si", 0.3332, 0.9994, 0.0584], ["Si", 0.1673, 0.1672, 0.0586], ["Si", 0.3344, 0.5002, 0.0585], ["Si", 0.5002, 0.834, 0.0581], ["Si", 0.4999, 0.3331, 0.0584], ["Si", 0.6674, 0.6669, 0.0585], ["Si", 0.8328, 0.9992, 0.0583], ["Si", 0.6673, 0.1671, 0.0582], ["Si", 0.8335, 0.4993, 0.0583], ["Si", 0.9995, 0.8336, 0.0585], ["Si", 0.0, 0.3341, 0.0586], ["C", 0.1667, 0.5, 0.0732], ["C", 0.3333, 0.8333, 0.0732], ["C", 0.1667, 1.0, 0.0732], ["C", 0.3333, 0.3333, 0.0732], ["C", 0.5, 0.6667, 0.0732], ["C", 0.5, 0.1667, 0.0732], ["C", 0.6667, 0.5, 0.0732], ["C", 0.8333, 0.8333, 0.0732], ["C", 0.6667, 1.0, 0.0732], ["C", 0.8333, 0.3333, 0.0732], ["C", 0.0, 0.6667, 0.0732], ["C", 0.0, 0.1667, 0.0732], ["Si", 0.1667, 0.5, 0.1173], ["Si", 0.3333, 0.8333, 0.1173], ["Si", 0.1667, 1.0, 0.1173], ["Si", 0.3333, 0.3333, 0.1173], ["Si", 0.5, 0.6667, 0.1173], ["Si", 0.5, 0.1667, 0.1173], ["Si", 0.6667, 0.5, 0.1173], ["Si", 0.8333, 0.8333, 0.1173], ["Si", 0.6667, 1.0, 0.1173], ["Si", 0.8333, 0.3333, 0.1173], ["Si", 0.0, 0.6667, 0.1173], ["Si", 0.0, 0.1667, 0.1173], ["C", 0.1667, 0.6667, 0.1319], ["C", 0.3333, 0.0, 0.1319], ["C", 0.1667, 0.1667, 0.1319], ["C", 0.3333, 0.5, 0.1319], ["C", 0.5, 0.8333, 0.1319], ["C", 0.5, 0.3333, 0.1319], ["C", 0.6667, 0.6667, 0.1319], ["C", 0.8333, 0.0, 0.1319], ["C", 0.6667, 0.1667, 0.1319], ["C", 0.8333, 0.5, 0.1319], ["C", 0.0, 0.8333, 0.1319], ["C", 0.0, 0.3333, 0.1319], ["Si", 0.1667, 0.6667, 0.1759], ["Si", 0.3333, 0.0, 0.1759], ["Si", 0.1667, 0.1667, 0.1759], ["Si", 0.3333, 0.5, 0.1759], ["Si", 0.5, 0.8333, 0.1759], ["Si", 0.5, 0.3333, 0.1759], ["Si", 0.6667, 0.6667, 0.1759], ["Si", 0.8333, 0.0, 0.1759], ["Si", 0.6667, 0.1667, 0.1759], ["Si", 0.8333, 0.5, 0.1759], ["Si", 0.0, 0.8333, 0.1759], ["Si", 0.0, 0.3333, 0.1759], ["C", 1.0, 0.5, 0.1904], ["C", 0.1667, 0.8333, 0.1904], ["C", 0.0, 0.0, 0.1904], ["C", 0.1667, 0.3333, 0.1904], ["C", 0.3333, 0.6667, 0.1904], ["C", 0.3333, 0.1667, 0.1904], ["C", 0.5, 0.5, 0.1904], ["C", 0.6667, 0.8333, 0.1904], ["C", 0.5, 1.0, 0.1904], ["C", 0.6667, 0.3333, 0.1904], ["C", 0.8333, 0.6667, 0.1904], ["C", 0.8333, 0.1667, 0.1904], ["Si", 1.0, 0.5, 0.2345], ["Si", 0.1667, 0.8333, 0.2345], ["Si", 0.0, 0.0, 0.2345], ["Si", 0.1667, 0.3333, 0.2345], ["Si", 0.3333, 0.6667, 0.2345], ["Si", 0.3333, 0.1667, 0.2345], ["Si", 0.5, 0.5, 0.2345], ["Si", 0.6667, 0.8333, 0.2345], ["Si", 0.5, 1.0, 0.2345], ["Si", 0.6667, 0.3333, 0.2345], ["Si", 0.8333, 0.6667, 0.2345], ["Si", 0.8333, 0.1667, 0.2345], ["C", 0.1667, 0.6667, 0.2492], ["C", 0.3333, 0.0, 0.2492], ["C", 0.1667, 0.1667, 0.2492], ["C", 0.3333, 0.5, 0.2492], ["C", 0.5, 0.8333, 0.2492], ["C", 0.5, 0.3333, 0.2492], ["C", 0.6667, 0.6667, 0.2492], ["C", 0.8333, 0.0, 0.2492], ["C", 0.6667, 0.1667, 0.2492], ["C", 0.8333, 0.5, 0.2492], ["C", 0.0, 0.8333, 0.2492], ["C", 0.0, 0.3333, 0.2492], ["H", 0.1667, 0.6667, 0.2741], ["H", 0.3333, 0.0, 0.2741], ["H", 0.1667, 0.1667, 0.2741], ["H", 0.3333, 0.5, 0.2741], ["H", 0.5, 0.8333, 0.2741], ["H", 0.5, 0.3333, 0.2741], ["H", 0.6667, 0.6667, 0.2741], ["H", 0.8333, 0.0, 0.2741], ["H", 0.6667, 0.1667, 0.2741], ["H", 0.8333, 0.5, 0.2741], ["H", 0.0, 0.8333, 0.2741], ["H", 0.0, 0.3333, 0.2741], ["O", 0.6474, 0.614, 0.9105], ["O", 0.312, 0.4426, 0.7293], ["Ti", 0.6432, 0.8435, 0.7199], ["O", 0.0534, 0.8302, 0.9071], ["Ti", 0.9678, 0.1417, 0.7523], ["O", 0.8236, 0.0734, 0.787], ["O", 0.5075, 0.0283, 0.9613], ["O", 0.9924, 0.7952, 0.7252], ["O", 0.89, 0.2465, 0.7364], ["O", 0.1045, 0.3512, 0.9083], ["O", 0.3842, 0.5582, 0.9136], ["Ti", 0.7167, 0.1792, 0.7664], ["O", 0.3294, 0.2092, 0.7397], ["O", 0.653, 0.0891, 0.8453], ["Ti", 0.0011, 0.6609, 0.9332], ["O", 0.0208, 0.2657, 0.844], ["O", 0.6346, 0.1519, 0.9018], ["Ti", 0.5099, 0.1558, 0.9324], ["O", 0.5123, 0.4826, 0.6783], ["Ti", 0.7377, 0.9127, 0.8134], ["O", 0.0177, 0.0243, 0.9618], ["O", 0.1833, 0.3356, 0.6737], ["Al", 0.6326, 0.228, 0.865], ["O", 0.6578, 0.2429, 0.7329], ["O", 0.8582, 0.721, 0.8556], ["O", 0.3141, 0.1427, 0.6779], ["Ti", 0.8051, 0.3147, 0.7044], ["O", 0.4569, 0.1544, 0.8473], ["O", 0.4048, 0.5207, 0.7929], ["Ti", 0.291, 0.1567, 0.8382], ["O", 0.0782, 0.0063, 0.7716], ["Al", 0.4453, 0.8987, 0.7556], ["Ti", 0.4664, 0.9811, 0.8269], ["Al", 0.0357, 0.8347, 0.866], ["O", 0.838, 0.5401, 0.9119], ["O", 0.3314, 0.6542, 0.9624], ["O", 0.1451, 0.834, 0.9612], ["Ti", 0.7092, 0.008, 0.8836], ["O", 0.327, 0.7805, 0.7879], ["Ti", 0.0087, 0.3411, 0.8079], ["O", 0.7801, 0.7914, 0.7915], ["Ti", 0.0032, 0.1756, 0.9382], ["O", 0.1342, 0.5469, 0.8064], ["O", 0.5274, 0.0571, 0.7837], ["Ti", 0.3608, 0.6405, 0.8128], ["O", 0.1117, 0.7291, 0.8495], ["O", 0.5278, 0.344, 0.9103], ["O", 0.6549, 0.3361, 0.9606], ["Al", 0.3264, 0.9881, 0.6953], ["O", 0.9867, 0.4964, 0.6761], ["O", 0.3296, 0.152, 0.9616], ["O", 0.7891, 0.9424, 0.8528], ["Ti", 0.1805, 0.0102, 0.9322], ["Ti", 0.3972, 0.391, 0.7636], ["Al", 0.2423, 0.7027, 0.872], ["O", 0.8492, 0.9352, 0.7337], ["O", 0.5401, 0.8269, 0.8154], ["Ti", 0.2058, 0.5161, 0.9332], ["O", 0.7025, 0.6933, 0.7195], ["O", 0.3394, 0.041, 0.9112], ["O", 0.268, 0.9606, 0.8073], ["Ti", 0.6624, 0.5092, 0.7074], ["O", 0.3379, 0.2301, 0.7965], ["O", 0.1714, 0.8296, 0.6773], ["Ti", 0.0245, 0.6466, 0.7066], ["O", 0.6713, 0.8506, 0.6777], ["Ti", 0.9245, 0.8246, 0.7648], ["O", 0.9832, 0.9744, 0.6748], ["Ti", 0.7369, 0.5581, 0.8736], ["O", 0.1186, 0.0113, 0.8509], ["O", 0.8943, 0.1122, 0.9002], ["O", 0.5679, 0.451, 0.7457], ["O", 0.0849, 0.16, 0.72], ["Al", 0.8811, 0.8332, 0.6999], ["O", 0.308, 0.6005, 0.8525], ["O", 0.1602, 0.3417, 0.9625], ["O", 0.8339, 0.3188, 0.7943], ["Al", 0.0833, 0.2207, 0.8784], ["O", 0.6566, 0.8148, 0.9615], ["Al", 0.6699, 0.4974, 0.9394], ["O", 0.8201, 0.1906, 0.6762], ["O", 0.7444, 0.407, 0.8569], ["O", 0.5492, 0.5075, 0.8574], ["O", 0.8375, 0.647, 0.9618], ["O", 0.1608, 0.6408, 0.9088], ["Ti", 0.2531, 0.2695, 0.7038], ["O", 0.9979, 0.7195, 0.7843], ["O", 0.0258, 0.5223, 0.9603], ["O", 0.6749, 0.3513, 0.6768], ["Ti", 0.1421, 0.7306, 0.8059], ["O", 0.3812, 0.8725, 0.8594], ["O", 0.0976, 0.2845, 0.779], ["Ti", 0.273, 0.0631, 0.7698], ["O", 0.477, 0.9993, 0.6769], ["O", 0.6332, 0.9882, 0.7406], ["Al", 0.2989, 0.5971, 0.7156], ["O", 0.8404, 0.6709, 0.6756], ["O", 0.1284, 0.1251, 0.9104], ["Al", 0.563, 0.7042, 0.9298], ["O", 0.8596, 0.17, 0.9621], ["O", 0.5951, 0.8502, 0.9034], ["O", 0.5294, 0.5122, 0.962], ["O", 0.4467, 0.742, 0.7354], ["O", 0.1499, 0.6174, 0.7274], ["O", 0.3292, 0.9591, 0.7367], ["Ti", 0.4405, 0.4372, 0.8901], ["O", 0.8413, 0.5085, 0.7215], ["O", 0.2778, 0.2893, 0.865], ["O", 0.3309, 0.6478, 0.6769]]}, "definitions": "The barrier for holes is the channel's valence edge less the insulator's, and that for electrons is the insulator's conduction edge less the channel's. By our own rule, the glass's valence edge passes over one filled level for every 20 anions, which in oxides usually puts it 0.2 to 0.7 eV under the highest, and with nitrogen can put it further. Its conduction edge passes over up to as many empty levels that are spread over fewer than ten atoms.", "run_times": ["r²SCAN and HSE06 on the channel's crystal (8 atoms): 8 s on 16 vCPUs (Intel Xeon).", "melt, quench and vibrations of the glass with PET-MAD, 6 runs (114 atoms): 1,011 to 3,259 s each on 4 vCPUs (AMD EPYC, Intel Xeon).", "r²SCAN relaxation of the glass in the DFT code, 6 runs (114 atoms): 155 to 1,145 s each on 16 vCPUs (AMD EPYC, Intel Xeon).", "levels of the glass in the DFT code, once with HSE06 and twice with dielectric-dependent PBE0, 6 runs (114 atoms): 428 to 789 s each on 16 vCPUs (AMD EPYC, Intel Xeon).", "melt and quench of the insulator on the channel with PET-MAD, 10 runs (277 atoms): 610 to 2,053 s each on 16 vCPUs (AMD EPYC, Intel Xeon).", "r²SCAN relaxation of the stack in the DFT code, 10 runs (373 atoms): 211 to 459 s each on 16 vCPUs (AMD EPYC, Intel Xeon)."]}